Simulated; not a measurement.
{"series": "Capture at the (0/-1) level of B on an anion's site, in several hosts", "what_changes": "the host", "about": "These values are gathered from the members' own records, and the series may have further members that aren't given here. A pair of members is compared in the methods that have both. The methods disagree on it if two put it in opposite orders, each by more than any stated margin, and it's otherwise too close to tell if one is within that margin. Signs are counted likewise. A percentage is null where the mean size is within the margin. Agreement between methods doesn't show that they're right.", "quantities": [{"quantity": "the level above the valence band, in eV", "methods_and_checks": ["DFT, in supercells of 120 to 224 sites, with the screened hybrid HSE06, r²SCAN with 1/ε∞ of exact exchange (DD-r²SCAN), the middle-range hybrid HISS and plain r²SCAN. Each has its own band edges and its own curves, along the line between the two charges' minima. A small v is a vacancy. HSE06's levels passed their lab check, missing 55 measured ones, mostly in Si, Ge and GaN, by 0.13 eV on average (10% of the gap), while HISS's and r²SCAN's failed it. HSE06's differences within a host missed by 0.14 eV, nearly their own mean size, its only three in oxides were about 0.4 eV too shallow, and no gate oxide or silicon nitride was checked."], "members": [{"member": "B_N in bulk hexagonal BN", "HSE06": 3.37, "DD-r²SCAN": 3.94, "HISS": 3.91, "r²SCAN": 2.74}, {"member": "B_N in cubic BN", "note": "Its own record has further notes.", "HSE06": 2.54, "DD-r²SCAN": 2.94, "HISS": 2.96, "r²SCAN": 2.02}], "agreement": {"margin": 0.03, "all methods": {"on_each_member's_sign": {"agree": 2, "disagree": 0}, "on_each_pair's_order": {"agree": 1, "disagree": 0}}, "DD-r²SCAN against HSE06": {"on_each_member's_sign": {"agree": 2, "disagree": 0}, "on_each_pair's_order": {"agree": 1, "disagree": 0}, "mean_difference": 0.485, "mean_absolute_difference_as_percent_of_the_mean_size": 16.4, "mean_absolute_difference_in_changes_between_members_as_percent_of_their_mean_size": 20.5}, "HISS against HSE06": {"on_each_member's_sign": {"agree": 2, "disagree": 0}, "on_each_pair's_order": {"agree": 1, "disagree": 0}, "mean_difference": 0.48, "mean_absolute_difference_as_percent_of_the_mean_size": 16.2, "mean_absolute_difference_in_changes_between_members_as_percent_of_their_mean_size": 14.5}, "r²SCAN against HSE06": {"on_each_member's_sign": {"agree": 2, "disagree": 0}, "on_each_pair's_order": {"agree": 1, "disagree": 0}, "mean_difference": -0.575, "mean_absolute_difference_as_percent_of_the_mean_size": 19.5, "mean_absolute_difference_in_changes_between_members_as_percent_of_their_mean_size": 13.3}}}, {"quantity": "the mean of the two charges' relaxation energies, in eV", "methods_and_checks": ["DFT, in supercells of 120 to 224 sites, with the screened hybrid HSE06, r²SCAN with 1/ε∞ of exact exchange (DD-r²SCAN), the middle-range hybrid HISS and plain r²SCAN. Each has its own band edges and its own curves, along the line between the two charges' minima. A small v is a vacancy. These missed their lab check: 20 in HSE06, mostly in GaN, were too large by 0.17 eV on average (53% of their mean), as an offset and not a factor, though changes within a host were good to 28%."], "members": [{"member": "B_N in bulk hexagonal BN", "HSE06": 0.39, "DD-r²SCAN": 0.4, "HISS": 0.4, "r²SCAN": 0.38}, {"member": "B_N in cubic BN", "note": "Its own record has further notes.", "HSE06": 0.76, "DD-r²SCAN": 0.81, "HISS": 0.85, "r²SCAN": 0.73}], "agreement": {"margin": 0.03, "all methods": {"on_each_member's_sign": {"agree": 2, "disagree": 0}, "on_each_pair's_order": {"agree": 1, "disagree": 0}}, "DD-r²SCAN against HSE06": {"on_each_member's_sign": {"agree": 2, "disagree": 0}, "on_each_pair's_order": {"agree": 1, "disagree": 0}, "mean_difference": 0.03, "mean_absolute_difference_as_percent_of_the_mean_size": 5.2, "mean_absolute_difference_in_changes_between_members_as_percent_of_their_mean_size": 10.8}, "HISS against HSE06": {"on_each_member's_sign": {"agree": 2, "disagree": 0}, "on_each_pair's_order": {"agree": 1, "disagree": 0}, "mean_difference": 0.05, "mean_absolute_difference_as_percent_of_the_mean_size": 8.7, "mean_absolute_difference_in_changes_between_members_as_percent_of_their_mean_size": 21.6}, "r²SCAN against HSE06": {"on_each_member's_sign": {"agree": 2, "disagree": 0}, "on_each_pair's_order": {"agree": 1, "disagree": 0}, "mean_difference": -0.02, "mean_absolute_difference_as_percent_of_the_mean_size": 3.5, "mean_absolute_difference_in_changes_between_members_as_percent_of_their_mean_size": 5.4}}}, {"quantity": "the classical barrier to capturing an electron, in eV, where the level is in the gap and the curves give one under 2.5", "methods_and_checks": ["DFT, in supercells of 120 to 224 sites, with the screened hybrid HSE06, r²SCAN with 1/ε∞ of exact exchange (DD-r²SCAN), the middle-range hybrid HISS and plain r²SCAN. Each has its own band edges and its own curves, along the line between the two charges' minima. A small v is a vacancy. These missed their lab check: half of 16 in HSE06 were 0.12 to 2.3 eV where the measured activation energy is under 0.09, so a high one doesn't show that the real capture is slow."], "members": [{"member": "B_N in bulk hexagonal BN", "note": "HSE06's is over 2.5."}, {"member": "B_N in cubic BN", "note": "Its own record has further notes. HSE06's, DD-r²SCAN's, HISS's and r²SCAN's rest on an extended curve."}]}]}